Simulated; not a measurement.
{"material": "amorphous Sn₆₆Zn₂₇Hf₇ oxide", "nominal_atomic_percent": {"Hf": 2.56, "O": 63.37, "Sn": 24.18, "Zn": 9.89}, "how_its_cells_were_made": "The learned potential PET-MAD-S 1.6 cooled 6 melts of about 101 atoms (starting temperature 3200 to 4000 K) at 71 to 88 K/ps, with its pressure corrected to DFT's, to 45% of their starting temperature, and then to 300 K in a few ps. VASP, in r²SCAN+rVV10 without spin, then relaxed each glass's atoms and volume at 0 K. Springs kept the hot anions from pairing. So fast a quench leaves more disorder than a real glass has, and the composition may really crystallise or unmix.", "cell": "Number 1 of 6. One cell's values scatter about the glass's.", "atoms_in_the_cell": {"Hf": 3, "O": 64, "Sn": 24, "Zn": 10}, "structure": {"method": "A learned potential's quench, last relaxed in r²SCAN+rVV10 by our DFT code.", "cubic_cell_side_angstrom": 10.776, "positions_angstrom": {"Hf": [[2.03, 2.44, 10.11], [7.84, 8.98, 0.88], [5.04, 2.14, 8.95]], "O": [[8.92, 4.16, 7.83], [2.52, 7.92, 2.93], [1.39, 7.06, 0.2], [0.23, 6.68, 8.08], [0.94, 4.51, 6.29], [5.96, 8.86, 7.53], [6.29, 7.63, 1.35], [7.95, 4.16, 2.34], [9.58, 7.94, 0.82], [6.42, 10.57, 1.36], [1.24, 8.01, 5.88], [6.9, 9.17, 9.83], [7.03, 8.18, 5.29], [3.08, 8.69, 8.3], [2.71, 2.39, 5.63], [5.25, 2.17, 6.91], [4.14, 9.17, 0.66], [7.84, 1.41, 3.59], [1.48, 4.08, 0.49], [10.68, 8.88, 9.42], [4.85, 1.12, 3.12], [2.83, 1.35, 0.98], [8.47, 6.64, 3.07], [7.91, 6.53, 8.82], [5.44, 6.23, 3.43], [1.54, 0.41, 9.56], [6.09, 0.1, 5.31], [4.37, 0.03, 9.3], [8.02, 9.4, 2.93], [0.63, 6.02, 2.64], [9.49, 5.29, 10.74], [8.71, 8.8, 7.47], [10.28, 4.13, 4.19], [9.55, 0.36, 8.79], [4.03, 7.39, 5.61], [5.31, 3.51, 4.62], [2.99, 1.94, 8.25], [10.45, 2.22, 6.3], [8.62, 2.84, 10.08], [3.76, 5.9, 1.43], [0.93, 10.32, 6.89], [4.72, 6.77, 9.38], [2.27, 10.7, 3.7], [0.06, 1.24, 3.99], [0.77, 9.99, 1.39], [6.24, 5.63, 6.44], [10.75, 8.43, 3.63], [0.45, 3.01, 9.02], [3.68, 10.53, 6.15], [1.84, 2.96, 2.94], [3.54, 5.21, 6.95], [6.24, 3.9, 8.61], [8.15, 3.45, 5.42], [8.11, 1.15, 6.89], [2.78, 5.2, 4.13], [6.8, 1.09, 9.05], [0.24, 1.71, 0.69], [6.44, 5.08, 0.28], [3.73, 3.64, 9.76], [5.08, 9.14, 3.55], [9.61, 9.96, 5.26], [5.53, 2.03, 0.25], [8.78, 10.72, 0.5], [9.15, 6.67, 5.87]], "Sn": [[8.81, 8.18, 4.3], [6.51, 10.67, 3.36], [4.47, 1.55, 5.16], [1.31, 1.03, 2.3], [7.65, 10.35, 8.2], [0.79, 8.01, 1.82], [7.43, 7.21, 7.03], [4.39, 7.76, 2.22], [10.72, 8.57, 7.44], [2.21, 4.86, 2.15], [10.47, 6.89, 10.0], [5.1, 9.08, 5.61], [9.56, 2.25, 8.18], [10.61, 10.64, 10.46], [7.82, 4.7, 9.64], [4.85, 8.75, 9.45], [2.69, 10.67, 7.97], [0.89, 9.9, 4.85], [1.05, 3.03, 4.81], [4.57, 0.46, 1.03], [9.07, 1.26, 5.14], [9.7, 4.72, 6.05], [6.89, 5.83, 2.09], [4.59, 5.41, 5.09]], "Zn": [[4.51, 5.18, 10.61], [10.34, 3.53, 0.15], [7.08, 3.25, 3.76], [9.66, 5.13, 2.68], [1.7, 6.8, 4.43], [7.46, 1.41, 0.14], [2.8, 7.11, 7.19], [6.74, 3.39, 6.68], [5.11, 5.43, 8.09], [2.45, 3.62, 7.28]]}}, "density": {"method": "The volume that VASP's r²SCAN+rVV10 gave after the learned potential's quench.", "known_error": "It was 4% from the measured density (root mean square) in 45 oxide glasses and dense films.", "g_per_cm3": 6.72}, "thermal_conductivity": {"method": "Calculated by the harmonic theory of Allen and Feldman, in r²SCAN+rVV10 without spin, by our plane-wave PAW DFT code. That relaxed the cell's atoms again at its volume, to 0.003 eV/Å, and found its force constants by perturbation theory, at 500 eV and Γ. They were interpolated to 4×4×4 wavevectors, with the long-ranged forces of the Born charges. A mode's diffusivity sums its couplings to the others by the heat flux, and we gave that sum's delta function a Gaussian's standard deviation of 1.1 meV, which is four spacings of the lower half of the modes. The modes have Bose–Einstein statistics, and the structure is frozen at every temperature. Anharmonicity, the long free paths of sound waves, any electrons' heat and a film's interfaces are left out.", "known_error": "It usually reads low, and it failed its check on films. For about 55 bulk oxide glasses at room temperature, it gave a median 0.8 of the measured value, and 0.65 to 1.1 for eight in ten. About a quarter of those were measured as diffusivities, which we multiplied by our own heat capacities. For 19 oxide and nitride films the median was 0.8 too, but that range was 0.5 to 1.6, and it predicted the changes between one laboratory's films no better than assuming none. In–Zn and In–Ga–Zn oxides read 0.45 to 0.75, and no oxide of Hf or Zr could be checked. Other temperatures are nearly unchecked, and the cold values can be much lower still, as Si₃N₄'s was at 100 K.", "at_300_k_w_per_m_k": 0.808, "along_x_y_and_z_at_300_k_w_per_m_k": [0.794, 0.769, 0.862], "by_temperature_w_per_m_k": {"100 K": 0.433, "150 K": 0.58, "200 K": 0.684, "250 K": 0.757, "300 K": 0.808, "400 K": 0.872, "500 K": 0.907, "600 K": 0.928}}, "dielectric_response": {"method": "Perturbation theory in r²SCAN+rVV10 by our DFT code, on a shifted 2×2×2 mesh, with the ions' part from the harmonic modes at Γ. One soft mode can dominate that part in a cell.", "known_error": "These weren't themselves checked against measurements. In 356 oxide cells both constants were a median 2% above those of a method in VASP, whose static constant erred by about 25% against measured oxides. That one was 1.6 to 1.8 times too high for five of nine films with much La or Zr, and only 0.4 to 0.6 of the four highest measured constants, those of Nb₂O₅, SrTa₂O₆, LaLuO₃ and a bismuth borate.", "electronic_dielectric_constant": 4.33, "static_dielectric_constant": 18.0, "mean_born_charges_e": {"Hf": 4.97, "O": -2.12, "Sn": 4.11, "Zn": 2.22}}, "run_times": ["r²SCAN+rVV10 relaxation, perturbation theory with a field and Allen–Feldman sums in our DFT code (101 atoms): 891 s on 16 vCPUs (AMD EPYC)."]}